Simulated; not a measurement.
{"material": "amorphous Si₅₃Mg₃₉B₈ oxynitride with 15% N", "nominal_atomic_percent": {"B": 3.25, "Mg": 15.85, "N": 8.9, "O": 50.45, "Si": 21.54}, "how_its_cells_were_made": "The learned potential PET-MAD-S 1.6 cooled 6 melts of about 100 atoms (starting temperature 3800 to 4400 K) at 100 to 120 K/ps, with its pressure corrected to DFT's, to 45% of their starting temperature, and then to 300 K in a few ps. VASP, in r²SCAN+rVV10 without spin, then relaxed each glass's atoms and volume at 0 K. Springs kept the hot anions from pairing. So fast a quench leaves more disorder than a real glass has, and the composition may really crystallise or unmix.", "caution": "Some of these results are doubtful; see the notes after them.", "cell": "Number 5 of 6. One cell's values scatter about the glass's.", "atoms_in_the_cell": {"B": 4, "Mg": 15, "N": 8, "O": 49, "Si": 20}, "structure": {"method": "A learned potential's quench, last relaxed in r²SCAN+rVV10 by our DFT code.", "cubic_cell_side_angstrom": 10.673, "positions_angstrom": {"B": [[7.46, 1.72, 9.74], [3.99, 6.57, 5.9], [9.57, 2.03, 0.43], [0.56, 1.12, 7.58]], "Mg": [[8.56, 5.07, 9.36], [10.12, 7.98, 10.15], [2.39, 9.6, 8.26], [6.18, 10.29, 2.77], [4.82, 5.52, 8.08], [5.81, 7.65, 4.79], [1.18, 8.24, 5.13], [3.0, 7.07, 2.91], [9.55, 9.9, 1.49], [7.04, 2.82, 1.5], [1.69, 0.88, 3.86], [5.09, 5.37, 0.37], [7.1, 5.73, 6.14], [3.02, 1.61, 6.79], [5.25, 0.04, 8.21]], "N": [[10.19, 1.64, 6.82], [10.34, 0.44, 3.27], [6.87, 0.49, 9.46], [5.52, 1.61, 2.41], [8.97, 2.33, 1.69], [10.39, 6.83, 5.8], [1.69, 0.77, 8.09], [4.88, 2.1, 7.8]], "O": [[10.33, 8.11, 1.39], [3.8, 1.16, 4.4], [1.18, 7.35, 3.33], [8.83, 1.93, 9.94], [8.7, 10.35, 7.65], [1.79, 3.76, 0.62], [4.32, 5.96, 2.13], [8.25, 0.5, 5.18], [2.41, 9.78, 4.51], [0.26, 4.22, 6.41], [6.23, 4.48, 1.75], [6.16, 5.73, 4.19], [0.26, 1.6, 0.34], [8.04, 9.87, 2.88], [4.05, 10.39, 6.58], [0.91, 2.57, 2.7], [6.1, 4.32, 7.01], [7.12, 8.64, 8.69], [4.17, 9.53, 9.35], [4.68, 10.18, 1.26], [5.18, 6.8, 6.54], [1.32, 8.55, 9.66], [3.41, 7.98, 0.64], [7.65, 7.54, 5.49], [5.17, 9.5, 4.25], [9.1, 9.67, 10.23], [6.1, 6.17, 9.47], [9.15, 6.97, 3.41], [3.07, 5.76, 6.64], [3.73, 7.11, 4.71], [6.66, 2.89, 9.94], [1.63, 2.2, 5.38], [8.76, 5.36, 7.45], [7.54, 2.07, 7.12], [2.72, 1.31, 1.6], [3.11, 6.79, 8.94], [9.77, 2.88, 4.44], [10.65, 5.41, 1.97], [9.79, 9.06, 4.82], [10.15, 4.51, 10.21], [2.05, 8.17, 6.94], [5.93, 2.32, 5.17], [4.4, 4.22, 9.58], [4.41, 3.76, 3.62], [6.05, 8.24, 0.33], [1.53, 6.25, 0.25], [4.4, 1.72, 10.46], [0.72, 6.05, 8.09], [8.44, 6.9, 10.14]], "Si": [[4.93, 2.26, 3.9], [10.51, 6.95, 2.51], [10.01, 2.1, 3.02], [2.31, 7.43, 10.23], [8.64, 0.97, 6.69], [4.61, 9.0, 0.12], [0.17, 2.81, 5.7], [9.09, 10.32, 4.07], [5.34, 5.03, 3.02], [3.9, 10.2, 4.98], [10.27, 5.62, 6.9], [1.46, 2.31, 1.2], [6.98, 7.48, 9.82], [2.11, 6.71, 7.59], [8.01, 9.99, 9.08], [6.09, 2.74, 6.75], [9.16, 7.52, 4.95], [4.33, 1.13, 1.27], [5.03, 2.77, 9.37], [0.61, 4.93, 0.54]]}}, "density": {"method": "The volume that VASP's r²SCAN+rVV10 gave after the learned potential's quench.", "known_error": "It was 4% from the measured density (root mean square) in 45 oxide glasses and dense films.", "g_per_cm3": 2.55}, "thermal_conductivity": {"method": "Calculated by the harmonic theory of Allen and Feldman, in r²SCAN+rVV10 without spin, by our plane-wave PAW DFT code. That relaxed the cell's atoms again at its volume, to 0.003 eV/Å, and found its force constants by perturbation theory, at 500 eV and Γ. They were interpolated to 4×4×4 wavevectors, with the long-ranged forces of the Born charges. A mode's diffusivity sums its couplings to the others by the heat flux, and we gave that sum's delta function a Gaussian's standard deviation of 1.5 meV, which is four spacings of the lower half of the modes. The modes have Bose–Einstein statistics, and the structure is frozen at every temperature. Anharmonicity, the long free paths of sound waves, any electrons' heat and a film's interfaces are left out.", "known_error": "It usually reads low, and it failed its check on films. For about 55 bulk oxide glasses at room temperature, it gave a median 0.8 of the measured value, and 0.65 to 1.1 for eight in ten. About a quarter of those were measured as diffusivities, which we multiplied by our own heat capacities. For 19 oxide and nitride films the median was 0.8 too, but that range was 0.5 to 1.6, and it predicted the changes between one laboratory's films no better than assuming none. In–Zn and In–Ga–Zn oxides read 0.45 to 0.75, and no oxide of Hf or Zr could be checked. Other temperatures are nearly unchecked, and the cold values can be much lower still, as Si₃N₄'s was at 100 K.", "at_300_k_w_per_m_k": 0.974, "along_x_y_and_z_at_300_k_w_per_m_k": [1.01, 0.938, 0.973], "by_temperature_w_per_m_k": {"100 K": 0.46, "150 K": 0.662, "200 K": 0.802, "250 K": 0.901, "300 K": 0.974, "400 K": 1.07, "500 K": 1.13, "600 K": 1.17}}, "dielectric_response": {"method": "Perturbation theory in r²SCAN+rVV10 by our DFT code, on a shifted 2×2×2 mesh, with the ions' part from the harmonic modes at Γ. One soft mode can dominate that part in a cell.", "known_error": "These weren't themselves checked against measurements. In 356 oxide cells both constants were a median 2% above those of a method in VASP, whose static constant erred by about 25% against measured oxides. That one was 1.6 to 1.8 times too high for five of nine films with much La or Zr, and only 0.4 to 0.6 of the four highest measured constants, those of Nb₂O₅, SrTa₂O₆, LaLuO₃ and a bismuth borate.", "electronic_dielectric_constant": 2.57, "static_dielectric_constant": 6.15, "mean_born_charges_e": {"B": 1.82, "Mg": 2.01, "N": -1.93, "O": -1.7, "Si": 3.07}}, "notes_on_the_results": {"caution": ["In this cell, as last relaxed in r²SCAN+rVV10 by our DFT code, boron has only two neighbours within 2 Å at 1 of 4 sites. The learned potential's fast quench often leaves such atoms, which a real glass needn't have. In r²SCAN+rVV10, cells with them typically have a harmonic mode at 1,800 to 2,100 cm⁻¹, which cells without them lack."]}, "run_times": ["r²SCAN+rVV10 relaxation, perturbation theory with a field and Allen–Feldman sums in our DFT code (96 atoms): 395 s on 16 vCPUs (Intel Xeon)."]}